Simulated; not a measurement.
{"formula": "CaGa2O4", "space_group": "Pnma", "property": "band gap", "method": {"name": "HSE06, without phonons or spin–orbit coupling, but for the values that name the coupling", "program": "dft"}, "notes": ["HSE06's band edges were sought on its k-mesh, at points where the ground state's bands lie at or near their edges, and where its own levels pointed to a narrower gap. So a place that symmetry doesn't fix is usually taken from those bands, and is only rough.", "Coordinates of k are in the reciprocal axes of the conventional cell.", "The remaining notes are on the crystal's structure and ground state.", "A real form can lie above another if it is made at high pressure or temperature. DFT can also misrank two forms, as r²SCAN puts rutile above anatase, and hcp Co above bcc."], "values": {"band_gap_eV": 5.08, "gap_type": "indirect", "valence_top_at": "near k = (0.5, 0.15, 0.5)", "conduction_bottom_at": "Γ", "least_direct_gap_eV": 5.18, "least_direct_gap_at": "Γ", "band_gap_with_spin_orbit_eV": 5.08}, "structure": {"cell": {"a": 9.114, "b": 2.984, "c": 10.565}, "sites": [["Ca", "4c", 0.2426, 0.25, 0.1547], ["Ga", "4c", 0.0644, 0.25, 0.3884], ["Ga", "4c", 0.0822, 0.25, 0.8959], ["O", "4c", 0.0817, 0.25, 0.5722], ["O", "4c", 0.2959, 0.25, 0.8393], ["O", "4c", 0.3824, 0.25, 0.5222], ["O", "4c", 0.4733, 0.25, 0.2836]], "relaxed_in": "r²SCAN", "starting_structure": "a calculated one from the Materials Project"}, "ground_state": {"method": "r²SCAN", "program": "dft", "energy_above_hull_meV_per_atom": 8, "band_gap_eV": 4.06, "magnetic_order": "none"}, "notes_on_the_results": {"notes": ["Spin–orbit coupling doesn't change the gap in r²SCAN on this structure, and so is taken not to change HSE06's.", "The remaining notes are on the crystal's structure and ground state.", "The crystal lies 8 meV per atom above another structure of this formula, a measured one (COD 2002270) in space group Pna2_1."], "on_the_method": {"known_error": "In our tests on crystals other than halides to which it gave 4 to 6 eV, HSE06 missed 14 measured band gaps by 0.4 eV on average, nearly always too narrow, and 28 edges of absorption by as much, either way."}}, "run_times": {"this_property": ["HSE06 single point with band energies (28 atoms, 24 k-points, bands at 2 k-points): 68 s on 16 vCPUs (AMD EPYC).", "r²SCAN+SOC single point with band energies (28 atoms, 40 k-points, with a search for the band edges): 8.5 min on 16 vCPUs (AMD EPYC).", "Together these used 2.6 vCPU-hours.", "Of these, the runs added for a study of the band edges with spin–orbit coupling used 2.3 vCPU-hours."]}}